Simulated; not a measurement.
{"formula": "C10H14CrN2NaO8", "space_group": "C2/c", "property": "band gap", "method": {"name": "HSE06, without phonons or spin–orbit coupling", "program": "dft", "known_error": "In our tests on 44 magnetic insulators of 3d metals, HSE06 missed the measured gap, mostly an edge of absorption, by 0.7 eV on average, and was usually too wide."}, "notes": ["The least direct gap is taken within one spin.", "Excitations within a partly filled d shell can absorb light far below this gap.", "Coordinates of k are in the reciprocal axes of the conventional cell.", "The remaining notes are on the crystal's structure and ground state.", "r²SCAN+rVV10 can choose the wrong magnetic order, or give one to a crystal that really has none."], "caution": "The crystal's structure or ground state is in some doubt; see the notes after the results.", "values": {"band_gap_eV": 5.48, "gap_type": "indirect, but nearly direct", "valence_top_at": "zone-boundary point k = (0.5, 0.5, 0)", "conduction_bottom_at": "Γ", "least_direct_gap_eV": 5.51, "least_direct_gap_at": "Γ"}, "structure": {"cell": {"a": 16.426, "b": 6.09, "c": 13.569, "beta": 113.23}, "sites": [["Na", "4e", 0, 0.4761, 0.25], ["Cr", "4a", 0, 0, 0], ["C", "8f", 0.108, 0.2009, 0.6894], ["C", "8f", 0.1134, 0.1531, 0.4096], ["C", "8f", 0.1456, 0.3169, 0.096], ["C", "8f", 0.166, 0.0292, 0.9835], ["C", "8f", 0.1739, 0.0604, 0.6645], ["O", "8f", 0.0274, 0.2064, 0.6191], ["O", "8f", 0.0404, 0.2099, 0.4177], ["O", "8f", 0.1335, 0.308, 0.7732], ["O", "8f", 0.1391, 0.2342, 0.3439], ["N", "8f", 0.1326, 0.0808, 0.0676], ["H", "8f", 0.1042, 0.4142, 0.0269], ["H", "8f", 0.1264, 0.3475, 0.1628], ["H", "8f", 0.157, 0.173, 0.9321], ["H", "8f", 0.2084, 0.0431, 0.2339], ["H", "8f", 0.2154, 0.359, 0.1197], ["H", "8f", 0.2366, 0.0115, 0.5193], ["H", "8f", 0.2239, 0.1672, 0.655]], "relaxed_in": "r²SCAN+rVV10", "starting_structure": "a measured one from the Crystallography Open Database"}, "ground_state": {"method": "r²SCAN+rVV10", "program": "dft", "energy_above_hull_meV_per_atom": 155, "band_gap_eV": 3.5, "magnetic_order": "ferromagnetic", "kind_of_order_is_decided_in_this_method": false}, "notes_on_the_results": {"notes": ["Both edges belong to the majority spin.", "The remaining notes are on the crystal's structure and ground state.", "Its volume ends 6% smaller than in the measured structure from which it began. The calculation leaves out thermal and zero-point expansion.", "The magnetic order is undecided, since the lowest states are too close to rank with confidence."]}, "run_times": {"this_property": ["HSE06 single point with band energies (72 atoms, 15 k-points, bands at 5 k-points, spin-polarised): 57 s on 32 vCPUs (AMD EPYC)."]}}